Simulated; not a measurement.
{"formula": "Ba3Rh4Ge16", "space_group": "I4/mmm", "property": "relaxed structure and formation energy", "method": {"name": "r²SCAN", "program": "dft", "known_error": "On alloys and other crystals with few anions or none in our tests, it missed measured formation enthalpies by 0.05 eV per atom and volumes by 1.5% on average. Its competing phases and elements may have used one too. Put on one zero, their energies agreed within 0.13 meV per atom in nine of ten, but about one magnetic run in fifty ended in another state."}, "notes": ["A learned potential took the relaxation's first steps, and DFT finished it. No distortion of lower symmetry was looked for, except any that an order of spins or orbitals brings, so the crystal may be unstable against one.", "The hull is built from a list of measured and predicted phases of these elements, in the same method. Most of those were relaxed by a learned potential and then loosely by DFT, which in a few left the potential's cell as it was.", "In our tests the cohesive energies of 22 transition metals missed by 0.4 eV per atom on average, and a compound carries its elements' errors in proportion.", "The states at the Fermi level are averaged over about 0.1 eV.", "A label such as Ba1 counts that element's sites, in the structure's order.", "The formation energy is relative to bcc Ba, fcc Rh and diamond Ge.", "Our list of phases has no other structure of this formula, so none was compared."], "values": {"formation_energy_eV_per_atom": -0.408, "energy_above_hull_meV_per_atom": 33, "cohesive_energy_eV_per_atom": 4.32, "band_gap_eV": 0.0, "states_at_fermi_level_per_eV_per_atom": 0.46, "unenhanced_sommerfeld_coefficient_mJ_per_K2_per_mol_of_atoms": 1.09, "density_g_per_cm3": 6.89, "volume_Å3_per_atom": 20.8, "magnetic_order": "none", "dimensions_of_bonding": 3, "is_polar": false, "nearest_neighbours_Å": {"Rh–Ge": 2.47, "Ge–Ge": 2.52, "Ba–Ge": 3.49}, "neighbours": {"Ba1": "16 Ge (8 at 3.61 and 8 at 3.66 Å) and 8 Rh at 3.83 Å [2 more Ge at 4.37 Å]", "Ba2": "16 Ge (4 at 3.49, 8 at 3.54 and 4 at 3.55 Å) and 2 Rh at 3.58 Å", "Rh": "6 Ge (2 at 2.47 and 4 at 2.50 Å) and 3 Ba (1 at 3.58 and 2 at 3.83 Å)", "Ge1 and Ge2": "5 Ge at 2.52 to 2.73 Å and 4 Ba at 3.49 to 3.55 Å", "Ge3": "2 Rh at 2.47 Å, 2 Ge at 2.53 Å and 2 Ba at 3.61 Å [6 more Ge at 2.99 to 3.58 Å]", "Ge4": "2 Rh at 2.50 Å, 2 Ge at 2.70 and 2.73 Å and 3 Ba (2 at 3.54 and 1 at 3.66 Å) [6 more Ge at 3.19 to 3.38 Å]"}, "shortest_distances_of_other_pairs_Å": {"Rh–Rh": 3.93}, "lowest_mixture_of_other_formulas": [{"formula": "BaGe2", "space_group": "Pnma", "share_of_atoms": 0.391, "formation_energy_eV_per_atom": -0.631, "structure_is_from": "the Materials Project"}, {"formula": "RhGe", "space_group": "Pnma", "share_of_atoms": 0.348, "formation_energy_eV_per_atom": -0.558, "structure_is_from": "the Materials Project"}, {"formula": "Ge", "share_of_atoms": 0.261}], "energy_above_that_mixture_meV_per_atom": 33}, "measured": ["Measured at an unlisted temperature: a = 6.564 Å and c = 22.037 Å (Falmbigl et al., Inorganic Chemistry, 2013; COD 4333601). The relaxed volume is 0.8% larger. In the measured cell, the relaxed fractional coordinates put every atom within 0.03 Å of its measured place.", "The measured superconducting critical temperature is 6.5 K, by electrical resistivity, on a polycrystal (Falmbigl et al., Inorganic Chemistry, 2013).", "Measured: volume 20.64 Å³/atom (293 K, diffraction)."], "structure": {"cell": {"a": 6.569, "c": 22.178}, "sites": [["Ba", "2a", 0, 0, 0], ["Ba", "4d", 0, 0.5, 0.25], ["Rh", "8g", 0, 0.5, 0.0887], ["Ge", "4e", 0, 0, 0.197], ["Ge", "4e", 0, 0, 0.3105], ["Ge", "8j", 0.2278, 0.5, 0], ["Ge", "16m", 0.2428, 0.2428, 0.1298]], "relaxed_in": "r²SCAN", "before_relaxation": {"source": "a measured one from the Crystallography Open Database", "space_group": "I4/mmm", "cell": {"a": 6.564, "c": 22.037}, "sites": [["Ba", "2a", 0, 0, 0], ["Ba", "4d", 0, 0.5, 0.25], ["Rh", "8g", 0, 0.5, 0.0888], ["Ge", "4e", 0, 0, 0.197], ["Ge", "4e", 0, 0, 0.3106], ["Ge", "8j", 0.2285, 0.5, 0], ["Ge", "16m", 0.2435, 0.2435, 0.1289]]}}, "notes_on_the_results": {"notes": ["The relaxed crystal is itself among the listed phases, one from the Materials Project, and the Materials Project or the COD lists a sample in its space group.", "No lower state came from starting with parallel or opposed spins."]}, "run_times": {"relaxation_and_ground_state": ["The learned potential PET-MAD, first guess at the structure, which DFT may not use (23 atoms): 17 s on 4 vCPUs (AMD EPYC).", "r²SCAN single point, 2 runs (23 atoms): 16 s (64 k-points, light settings) and 25 s (25 k-points, spin-polarised) on 4 vCPUs (AMD EPYC).", "r²SCAN single point, 8 runs: from 11 s (23 atoms, 64 k-points, spin-polarised, light settings) to 30 s (46 atoms, 32 k-points, spin-polarised, light settings) on 16 vCPUs (AMD EPYC), summing to 2.5 min.", "r²SCAN relaxation (23 atoms, 100 k-points, 6 steps): 18 s on 16 vCPUs (AMD EPYC).", "r²SCAN single point with band energies (23 atoms, 100 k-points, bands at 54 k-points): 24 s on 16 vCPUs (AMD EPYC).", "Together these used 55 vCPU-minutes."]}}